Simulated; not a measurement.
{"series": "Core levels of the products of the adsorption of chlorinating gases on bare monoclinic ZrO₂(-111)", "what_changes": "the gas", "about": "These values are gathered from the members' own records, and the series may have further members that aren't given here. A pair of members is compared in the methods that have both. The methods disagree on it if two put it in opposite orders, each by more than any stated margin, and it's otherwise too close to tell if one is within that margin. Signs are counted likewise. A percentage is null where the mean size is within the margin. Agreement between methods doesn't show that they're right.", "quantities": [{"quantity": "Cl 2p3/2 binding energy from the clean face's vacuum level, in eV", "methods_and_checks": ["Plane-wave PAW DFT in VASP 6.6.1, as the difference of total energies with and without a core hole, corrected on a surface for the hole's periodic images. Each functional takes the same structure, which r²SCAN+rVV10 in our DFT code relaxed, mostly from a learned potential's proposal. Each element's binding energies are tied to one measured line, so the functionals' agreement on their size shows little, and it's their changes between members that test them. The runs have a frozen core, and on our test molecules r²SCAN's 2p shifts of Al, Si, P and S were on average 6 to 7% larger than all-electron PySCF's, by up to 0.6 eV, and some metals' were off by as large a share or more. A small shift whose initial- and final-state parts nearly cancel can be off by a larger one. A member with unlike atoms of an element gives the sort that its note names. Unless the quantity names an element, that atom can be of another element from one member to the next, as the one that binds comes first. Outside metals each face has its own zero, its vacuum level, so a change of binding energy between faces includes that of their potentials, and spectra wouldn't show it as it stands. Members can differ in their site and coverage, and their own records have the known errors."], "members": [{"member": "HCl", "note": "2p3/2 of Cl, bonded to Zr of the surface; its sort is unchecked against measurements", "r²SCAN": 203.24, "HSE06": 203.26, "PBEsol": 203.31}, {"member": "Cl2", "note": "2p3/2 of Cl, bonded to 2 Zr of the surface; its sort is unchecked against measurements", "r²SCAN": 203.23, "HSE06": 203.25, "PBEsol": 203.31}, {"member": "SOCl2", "note": "2p3/2 of Cl, bonded to 2 Zr of the surface; its sort is unchecked against measurements", "r²SCAN": 203.32, "HSE06": 203.35, "PBEsol": 203.41}], "agreement": {"margin": 0.1, "all methods": {"on_each_member's_sign": {"agree": 3, "disagree": 0}, "on_each_pair's_order": {"agree": 0, "disagree": 0, "too_close_to_tell": 3}}, "HSE06 against r²SCAN": {"on_each_member's_sign": {"agree": 3, "disagree": 0}, "on_each_pair's_order": {"agree": 0, "disagree": 0, "too_close_to_tell": 3}, "mean_difference": 0.0233, "mean_absolute_difference_as_percent_of_the_mean_size": 0.0, "mean_absolute_difference_in_changes_between_members_as_percent_of_their_mean_size": null}, "PBEsol against r²SCAN": {"on_each_member's_sign": {"agree": 3, "disagree": 0}, "on_each_pair's_order": {"agree": 0, "disagree": 0, "too_close_to_tell": 3}, "mean_difference": 0.08, "mean_absolute_difference_as_percent_of_the_mean_size": 0.0, "mean_absolute_difference_in_changes_between_members_as_percent_of_their_mean_size": null}}}, {"quantity": "shift of the named atom's line from the free molecule's, in eV", "methods_and_checks": ["Plane-wave PAW DFT in VASP 6.6.1, as the difference of total energies with and without a core hole, corrected on a surface for the hole's periodic images. Each functional takes the same structure, which r²SCAN+rVV10 in our DFT code relaxed, mostly from a learned potential's proposal. Each element's binding energies are tied to one measured line, so the functionals' agreement on their size shows little, and it's their changes between members that test them. The runs have a frozen core, and on our test molecules r²SCAN's 2p shifts of Al, Si, P and S were on average 6 to 7% larger than all-electron PySCF's, by up to 0.6 eV, and some metals' were off by as large a share or more. A small shift whose initial- and final-state parts nearly cancel can be off by a larger one. A member with unlike atoms of an element gives the sort that its note names. Unless the quantity names an element, that atom can be of another element from one member to the next, as the one that binds comes first. Outside metals each face has its own zero, its vacuum level, so a change of binding energy between faces includes that of their potentials, and spectra wouldn't show it as it stands. Members can differ in their site and coverage, and their own records have the known errors."], "members": [{"member": "HCl", "note": "2p3/2 of Cl, bonded to Zr of the surface; counted from free HCl's Cl bonded to H; its sort is unchecked against measurements", "r²SCAN": -4.15, "HSE06": -4.13, "PBEsol": -4.08}, {"member": "Cl2", "note": "2p3/2 of Cl, bonded to 2 Zr of the surface; counted from free Cl2's Cl bonded to Cl; its sort is unchecked against measurements", "r²SCAN": -4.69, "HSE06": -4.64, "PBEsol": -4.6}, {"member": "SOCl2", "note": "2p3/2 of Cl, bonded to 2 Zr of the surface; counted from free SOCl2's Cl bonded to S; its sort is unchecked against measurements", "r²SCAN": -3.1, "HSE06": -3.1, "PBEsol": -3.02}], "agreement": {"margin": 0.1, "all methods": {"on_each_member's_sign": {"agree": 3, "disagree": 0}, "on_each_pair's_order": {"agree": 3, "disagree": 0}}, "HSE06 against r²SCAN": {"on_each_member's_sign": {"agree": 3, "disagree": 0}, "on_each_pair's_order": {"agree": 3, "disagree": 0}, "mean_difference": 0.0233, "mean_absolute_difference_as_percent_of_the_mean_size": 0.6, "mean_absolute_difference_in_changes_between_members_as_percent_of_their_mean_size": 3.1}, "PBEsol against r²SCAN": {"on_each_member's_sign": {"agree": 3, "disagree": 0}, "on_each_pair's_order": {"agree": 3, "disagree": 0}, "mean_difference": 0.08, "mean_absolute_difference_as_percent_of_the_mean_size": 2.0, "mean_absolute_difference_in_changes_between_members_as_percent_of_their_mean_size": 1.3}}}, {"quantity": "shift from the substrate's own line, of a surface atom that the species has changed, in eV", "methods_and_checks": ["Plane-wave PAW DFT in VASP 6.6.1, as the difference of total energies with and without a core hole, corrected on a surface for the hole's periodic images. Each functional takes the same structure, which r²SCAN+rVV10 in our DFT code relaxed, mostly from a learned potential's proposal. Each element's binding energies are tied to one measured line, so the functionals' agreement on their size shows little, and it's their changes between members that test them. The runs have a frozen core, and on our test molecules r²SCAN's 2p shifts of Al, Si, P and S were on average 6 to 7% larger than all-electron PySCF's, by up to 0.6 eV, and some metals' were off by as large a share or more. A small shift whose initial- and final-state parts nearly cancel can be off by a larger one. A member with unlike atoms of an element gives the sort that its note names. Unless the quantity names an element, that atom can be of another element from one member to the next, as the one that binds comes first. Outside metals each face has its own zero, its vacuum level, so a change of binding energy between faces includes that of their potentials, and spectra wouldn't show it as it stands. Members can differ in their site and coverage, and their own records have the known errors."], "members": [{"member": "HCl", "note": "3d5/2 of surface Zr bonded to 6 O, and to Cl of the species; its sort is unchecked against measurements", "r²SCAN": 0.07, "HSE06": 0.06, "PBEsol": 0.06}, {"member": "Cl2", "note": "3d5/2 of surface Zr bonded to 6 O, and to Cl of the species; its sort is unchecked against measurements", "r²SCAN": 0.08, "HSE06": 0.08, "PBEsol": 0.07}, {"member": "SOCl2", "note": "3d5/2 of surface Zr bonded to 6 O, and to O of the species; its sort is unchecked against measurements", "r²SCAN": 0.2, "HSE06": 0.22, "PBEsol": 0.19}], "agreement": {"margin": 0.1, "all methods": {"on_each_member's_sign": {"agree": 1, "disagree": 0, "too_close_to_tell": 2}, "on_each_pair's_order": {"agree": 2, "disagree": 0, "too_close_to_tell": 1}}, "HSE06 against r²SCAN": {"on_each_member's_sign": {"agree": 1, "disagree": 0, "too_close_to_tell": 2}, "on_each_pair's_order": {"agree": 2, "disagree": 0, "too_close_to_tell": 1}, "mean_difference": 0.00333, "mean_absolute_difference_as_percent_of_the_mean_size": 8.6, "mean_absolute_difference_in_changes_between_members_as_percent_of_their_mean_size": null}, "PBEsol against r²SCAN": {"on_each_member's_sign": {"agree": 1, "disagree": 0, "too_close_to_tell": 2}, "on_each_pair's_order": {"agree": 2, "disagree": 0, "too_close_to_tell": 1}, "mean_difference": -0.01, "mean_absolute_difference_as_percent_of_the_mean_size": 8.6, "mean_absolute_difference_in_changes_between_members_as_percent_of_their_mean_size": null}}}]}